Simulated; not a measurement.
{"formula": "FeVO4", "space_group": "Cmcm", "property": "Raman spectrum", "method": {"name": "harmonic modes at Γ, from force constants by displacements in r²SCAN+U, and Raman tensors by perturbation theory in PBEsol, with Placzek's formula for a powder's areas at 532 nm and 300 K, off resonance", "program": "The DFT code, with our own scripts for the modes, their symmetries and their areas", "known_error": "In our tests on 11 magnets with a gap, ten of them with a U, half of 62 measured Raman lines were met within 1.2%, and nine in ten within 3.8%."}, "notes": ["Strongest means of largest area. Widths aren't calculated, and a narrow line may stand taller.", "At third order the DFT code takes a magnet only in a GGA without a U, whose gap is usually far too narrow, and the response may then be several times too large. So the lines' areas, the permittivity and any longitudinal frequency are unsettled, and nothing that rests on them counts as a value.", "Only a few kinds of bond are examined in naming a mode's motion, so it may also stretch others.", "Scattering by magnons is left out.", "The remaining notes are on the crystal's structure and ground state.", "In our tests on oxides, the gap in r²SCAN with a U missed measured ones by 0.5 eV on average, and was about as often too wide as too narrow.", "r²SCAN+U can choose the wrong magnetic order, or give one to a crystal that really has none."], "caution": "Some of these results are doubtful; see the notes after them.", "structure": {"cell": {"a": 5.606, "b": 8.255, "c": 6.191}, "sites": [["Fe", "4a", 0, 0, 0], ["V", "4c", 0, 0.3573, 0.25], ["O", "8f", 0, 0.2382, 0.0341], ["O", "8g", 0.2363, 0.977, 0.25]], "relaxed_in": "r²SCAN+U (U = 2.5 eV on Fe and 1 eV on V)", "starting_structure": "a measured one from the Crystallography Open Database"}, "values": {"lines_allowed_by_symmetry": 15, "strongest_line_cm-1": null, "strongest_line_percent_of_area": null, "strongest_line_efficiency_1e-9_per_cm_per_sr": null, "total_efficiency_1e-9_per_cm_per_sr": null, "lines": [{"frequency_cm-1": 160, "symmetry": "B3g", "area_percent_of_strongest": null, "kinetic_energy_and_motion": "O 54%, V 46%; shifts VO₄ groups"}, {"frequency_cm-1": 189, "symmetry": "B1g", "area_percent_of_strongest": null, "kinetic_energy_and_motion": "O 75%, V 25%"}, {"frequency_cm-1": 220, "symmetry": "B1g", "area_percent_of_strongest": null, "kinetic_energy_and_motion": "O 73%, V 27%"}, {"frequency_cm-1": 227, "symmetry": "Ag", "area_percent_of_strongest": null, "kinetic_energy_and_motion": "V 54%, O 46%; shifts VO₄ groups"}, {"frequency_cm-1": 273, "symmetry": "B2g", "area_percent_of_strongest": null, "kinetic_energy_and_motion": "O 100%; turns VO₄ groups"}, {"frequency_cm-1": 366, "symmetry": "Ag", "area_percent_of_strongest": null, "kinetic_energy_and_motion": "O 94%; bends VO₄ groups"}, {"frequency_cm-1": 371, "symmetry": "B3g", "area_percent_of_strongest": null, "kinetic_energy_and_motion": "O 78%, V 22%; bends VO₄ groups"}, {"frequency_cm-1": 375, "symmetry": "B2g", "area_percent_of_strongest": null, "kinetic_energy_and_motion": "O 100%; bends VO₄ groups"}, {"frequency_cm-1": 396, "symmetry": "B1g", "area_percent_of_strongest": null, "kinetic_energy_and_motion": "O 89%; bends VO₄ groups"}, {"frequency_cm-1": 409, "symmetry": "Ag", "area_percent_of_strongest": null, "kinetic_energy_and_motion": "O 93%; bends VO₄ groups"}, {"frequency_cm-1": 437, "symmetry": "B3g", "area_percent_of_strongest": null, "kinetic_energy_and_motion": "O 100%; stretches Fe–O"}, {"frequency_cm-1": 645, "symmetry": "B1g", "area_percent_of_strongest": null, "kinetic_energy_and_motion": "O 63%, V 37%; stretches V–O antisymmetrically"}, {"frequency_cm-1": 748, "symmetry": "Ag", "area_percent_of_strongest": null, "kinetic_energy_and_motion": "O 77%, V 23%; stretches V–O antisymmetrically"}, {"frequency_cm-1": 916, "symmetry": "B3g", "area_percent_of_strongest": null, "kinetic_energy_and_motion": "O 69%, V 31%; stretches V–O antisymmetrically"}, {"frequency_cm-1": 923, "symmetry": "Ag", "area_percent_of_strongest": null, "kinetic_energy_and_motion": "O 91%; stretches V–O"}], "optical_modes_by_where_symmetry_allows_them": {"Raman": "5Ag + 4B1g + 2B2g + 4B3g", "infrared": "5B1u + 6B2u + 4B3u", "neither Raman nor infrared": "3Au"}, "mean_electronic_permittivity_in_PBEsol": null}, "ground_state": {"method": "r²SCAN+U", "program": "dft", "energy_above_hull_meV_per_atom": 4, "magnetic_order": "antiferromagnetic"}, "notes_on_the_results": {"notes": ["By the unsettled areas, the line of largest area, at 923 cm⁻¹ and of symmetry Ag, has an efficiency of 22688 × 10⁻⁹ per cm and steradian, and 34% of the area of all the lines. Together, they have 67085 × 10⁻⁹ per cm and steradian.", "The line at 409 cm⁻¹ is 66% as strong as the strongest, so the calculation's error could make them change places.", "In the vibration at 923 cm⁻¹, with the largest move of an atom taken as 0.1 Å, the first-order changes of length include +0.02 to +0.12 Å for V–O (1.66 to 1.78 Å long, and changing most at 1.66) and −0.07 to −0.03 Å for Fe–O (1.98 to 2.05 Å long, and changing most at 1.98).", "For the three strongest lines by the unsettled areas, the sites with at least 15% of the kinetic energy are: O1 (78%) in the Ag line at 923 cm⁻¹; O1 (93%) in the Ag line at 409 cm⁻¹; V (54%), O2 (25%) and O1 (20%) in the Ag line at 227 cm⁻¹. An element's sites are numbered in the structure's order.", "With a least direct gap of only 0.73 eV in PBEsol, the Raman strengths are rough, and in our test a gap of 1.2 eV gave ZnO the wrong strongest line. They grow fast as a gap narrows, so any error in the gap shows in them, and a laser of 2.33 eV that is near the real gap, or above it, gives other strengths, by resonance.", "A separate calculation of its harmonic spectrum, by frozen waves, found no imaginary mode at its own wavevectors."]}, "run_times": {"this_property": ["r²SCAN+U finite-difference Γ-point phonons with their ground state (24 atoms, 72 k-points, spin-polarised): 11 min on 16 vCPUs (AMD EPYC).", "PBEsol single point (24 atoms, 36 k-points, spin-polarised): 11 s on 4 vCPUs (AMD EPYC).", "PBEsol single point (24 atoms, 144 k-points, spin-polarised): 12 s on 16 vCPUs (AMD EPYC).", "PBEsol DFPT Raman tensors and χ⁽²⁾ with their ground state (24 atoms, 48 k-points, 288-point k-mesh for the field's response in a reduced basis, spin-polarised): 47 min on 16 vCPUs (Intel Xeon).", "PBEsol single point with band energies, 2 runs (24 atoms, 144 k-points, spin-polarised): 16 s (bands at 35 k-points) and 44 s (bands at 114 k-points) on 16 vCPUs.", "Together these used 16 vCPU-hours."]}}